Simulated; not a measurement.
{"material": "amorphous B₀.₇Al₀.₃O₁.₅ on Si", "family": "amorphous insulators on silicon, germanium and other cubic channels", "design": {"channel": "Si", "host": "B", "guest": "Al", "share": 0.3, "nitrogen": 0}, "what": "one cell of amorphous B₀.₇Al₀.₃O₁.₅", "formula": "Al15B35O75", "method": "Quenched from the melt with the learned potential PET-MAD, which also gave the vibrations, and relaxed with its cell in r²SCAN (our DFT code). The gap with vibrations is from one snapshot, so its difference from the gap at rest is noisy. A gap is at Γ. It passes over one filled level for every 20 anions, and up to as many empty ones that are spread over fewer than ten atoms. The optical permittivity is from r²SCAN in VASP.", "check_against_measurements": {"summary": "This method failed its check, against internal photoemission from one group on 12 channels and photoemission from seven groups on silicon. Between channels, a change in the insulator's conduction edge over the channel's valence edge was 0.68 eV off (root mean square), where 0.5 was allowed and predicting no change gives 0.70. A change of insulator was 0.69 eV off for electrons, against 0.64, and 0.87 for holes, against 0.92. Without silica, both were about twice as far off as predicting no change. Against internal photoemission, the conduction edges of insulators other than silica lay 0.5 eV too low on silicon, on average, and 0.5 eV too high on germanium. Barriers for holes were 0.7 eV too high on average, and Al₂O₃'s and HfO₂'s on silicon 0.9 to 2.3 eV too high. Nine of the alloy channels weren't compared, SiGe among them. The channel's gap, which the barrier for electrons subtracts, is unchecked, as are the density, the permittivity and the bonds.", "properties": {}}, "caveats": ["By our own rule, a cell is partly crystallised if its cations' strongest Bragg peak is over half a perfect crystal's. Glassy ones have 0.15 to 0.4 of it, and some lie between.", "The hybrid's gaps of these glasses can miss those of real films by about 2 eV either way. Silica's is 9.9 eV against a measured 8.9 (Afanas'ev and Stesmans, 2000)."], "quench_ps": 14.1, "partly_crystallised": false, "density_g_cm3": 1.834, "optical_permittivity_zz": 2.052, "gap_ev": {"r2scan": 5.405, "hse06": 6.486, "dielectric_dependent_pbe0": 9.605, "dielectric_dependent_pbe0_with_vibrations": 9.007}, "cations": {"Al": {"anions_around": 4.133, "median_bond_angstrom": 1.759}, "B": {"anions_around": 3.0, "median_bond_angstrom": 1.365}}, "largest_force_left_ev_angstrom": 0.05, "structure_from_learned_potential": {"lattice_angstrom": [[12.094, 0.0, 0.0], [0.0, 12.094, 0.0], [0.0, 0.0, 12.094]], "sites_fractional": [["O", 0.1628, 0.8667, 0.1592], ["O", 0.1524, 0.4675, 0.0738], ["O", 0.2515, 0.2952, 0.1938], ["O", 0.9597, 0.892, 0.0364], ["Al", 0.8943, 0.4543, 0.4454], ["O", 0.5923, 0.7625, 0.6251], ["B", 0.5211, 0.1996, 0.8052], ["O", 0.4715, 0.258, 0.7243], ["Al", 0.2308, 0.4369, 0.1905], ["O", 0.2902, 0.8451, 0.3032], ["O", 0.3708, 0.504, 0.5036], ["O", 0.6283, 0.9247, 0.8528], ["B", 0.0845, 0.0436, 0.8801], ["O", 0.797, 0.1089, 0.5347], ["B", 0.7986, 0.3063, 0.7498], ["O", 0.3062, 0.285, 0.5621], ["Al", 0.6786, 0.5131, 0.8154], ["Al", 0.8895, 0.9688, 0.7498], ["Al", 0.2837, 0.427, 0.6002], ["Al", 0.531, 0.2614, 0.3578], ["B", 0.7037, 0.5436, 0.5722], ["B", 0.8922, 0.0837, 0.4827], ["B", 0.6046, 0.0335, 0.8714], ["B", 0.3668, 0.8446, 0.3851], ["O", 0.054, 0.3195, 0.9882], ["B", 0.4347, 0.9775, 0.5314], ["B", 0.3162, 0.1469, 0.3277], ["O", 0.7211, 0.7277, 0.0682], ["Al", 0.5051, 0.4503, 0.4646], ["O", 0.8082, 0.0957, 0.2585], ["O", 0.6779, 0.8675, 0.1931], ["B", 0.9184, 0.9643, 0.112], ["O", 0.7113, 0.418, 0.1311], ["O", 0.4045, 0.7457, 0.426], ["B", 0.2669, 0.8569, 0.1937], ["O", 0.8508, 0.442, 0.3139], ["B", 0.6597, 0.7104, 0.697], ["Al", 0.0221, 0.2891, 0.8411], ["O", 0.4541, 0.9009, 0.6122], ["O", 0.6842, 0.5831, 0.9369], ["O", 0.0908, 0.1642, 0.8992], ["O", 0.6297, 0.0839, 0.97], ["B", 0.7541, 0.6563, 0.983], ["B", 0.6028, 0.1946, 0.9851], ["O", 0.5365, 0.4781, 0.8035], ["O", 0.3959, 0.945, 0.4297], ["O", 0.4124, 0.7254, 0.6884], ["O", 0.9111, 0.877, 0.642], ["O", 0.1466, 0.1651, 0.0892], ["O", 0.9901, 0.1377, 0.4961], ["O", 0.5349, 0.7938, 0.0779], ["Al", 0.1124, 0.8708, 0.0283], ["B", 0.6948, 0.1136, 0.3005], ["O", 0.8588, 0.6708, 0.9486], ["O", 0.5188, 0.307, 0.4987], ["O", 0.3478, 0.4447, 0.7288], ["O", 0.5452, 0.0888, 0.7925], ["O", 0.635, 0.2453, 0.0781], ["O", 0.755, 0.4017, 0.7841], ["B", 0.644, 0.793, 0.1108], ["O", 0.5466, 0.2507, 0.9034], ["B", 0.1136, 0.4705, 0.7337], ["B", 0.4593, 0.8579, 0.1327], ["B", 0.7778, 0.1403, 0.644], ["O", 0.2483, 0.6874, 0.592], ["B", 0.0109, 0.2504, 0.5034], ["O", 0.248, 0.157, 0.4204], ["O", 0.086, 0.5528, 0.8009], ["Al", 0.1072, 0.6221, 0.549], ["O", 0.8925, 0.9965, 0.4066], ["O", 0.8719, 0.2556, 0.1571], ["O", 0.8045, 0.519, 0.541], ["O", 0.1872, 0.615, 0.4171], ["O", 0.8942, 0.2664, 0.7938], ["O", 0.9913, 0.7657, 0.7812], ["O", 0.5151, 0.3924, 0.1274], ["B", 0.6238, 0.3565, 0.1123], ["O", 0.1381, 0.4625, 0.2992], ["B", 0.0515, 0.4258, 0.0605], ["B", 0.8593, 0.1509, 0.1583], ["B", 0.9704, 0.7866, 0.668], ["B", 0.2224, 0.234, 0.4952], ["O", 0.6608, 0.2145, 0.321], ["O", 0.6919, 0.5988, 0.6848], ["O", 0.1092, 0.362, 0.7568], ["Al", 0.9314, 0.7888, 0.9225], ["B", 0.2979, 0.7185, 0.6915], ["O", 0.5087, 0.4075, 0.3218], ["Al", 0.4431, 0.2203, 0.5887], ["O", 0.2624, 0.1063, 0.2346], ["O", 0.2396, 0.73, 0.7833], ["Al", 0.8467, 0.4003, 0.1802], ["O", 0.9126, 0.9325, 0.2212], ["O", 0.1564, 0.4961, 0.6242], ["O", 0.0119, 0.0167, 0.8028], ["Al", 0.3207, 0.6414, 0.4709], ["B", 0.4458, 0.447, 0.7664], ["O", 0.1227, 0.2788, 0.5143], ["B", 0.1134, 0.5327, 0.3769], ["O", 0.0227, 0.5367, 0.4479], ["O", 0.7042, 0.7585, 0.7872], ["B", 0.4607, 0.4351, 0.2158], ["O", 0.6058, 0.5285, 0.5217], ["O", 0.9343, 0.3275, 0.5031], ["B", 0.7171, 0.8599, 0.8352], ["O", 0.1481, 0.9802, 0.9428], ["B", 0.6037, 0.9395, 0.2378], ["O", 0.953, 0.4538, 0.0957], ["O", 0.0155, 0.7157, 0.5956], ["O", 0.8247, 0.8894, 0.8621], ["B", 0.1023, 0.2159, 0.0036], ["O", 0.4213, 0.1807, 0.3255], ["O", 0.8955, 0.0725, 0.084], ["B", 0.2213, 0.1919, 0.1733], ["Al", 0.1108, 0.6906, 0.8305], ["O", 0.4949, 0.9343, 0.2103], ["O", 0.0793, 0.7486, 0.9589], ["O", 0.3644, 0.4893, 0.2134], ["B", 0.4843, 0.797, 0.6386], ["O", 0.7456, 0.2461, 0.6675], ["O", 0.4474, 0.0854, 0.5538], ["O", 0.3502, 0.8469, 0.1146], ["O", 0.7882, 0.0645, 0.7243], ["O", 0.6363, 0.0192, 0.3121], ["B", 0.8726, 0.9998, 0.2997]]}, "structure_after_r2scan": {"lattice_angstrom": [[11.953, -0.053, 0.03], [-0.053, 12.068, -0.298], [0.03, -0.298, 12.457]], "sites_fractional": [["O", 0.1649, 0.8635, 0.1579], ["O", 0.1483, 0.4803, 0.0914], ["O", 0.2712, 0.3043, 0.1753], ["O", 0.9574, 0.8876, 0.0409], ["Al", 0.8946, 0.4338, 0.4475], ["O", 0.6008, 0.7489, 0.6253], ["B", 0.5324, 0.2082, 0.7977], ["O", 0.482, 0.2699, 0.7178], ["Al", 0.2322, 0.4421, 0.1966], ["O", 0.2644, 0.855, 0.3182], ["O", 0.3717, 0.5084, 0.4959], ["O", 0.6343, 0.935, 0.8387], ["B", 0.0917, 0.0504, 0.8961], ["O", 0.7737, 0.0986, 0.55], ["B", 0.8279, 0.3097, 0.7503], ["O", 0.2986, 0.2861, 0.5599], ["Al", 0.697, 0.5046, 0.8068], ["Al", 0.9012, 0.9716, 0.7576], ["Al", 0.297, 0.4329, 0.597], ["Al", 0.5154, 0.2644, 0.3549], ["B", 0.7099, 0.538, 0.5742], ["B", 0.8637, 0.0725, 0.4886], ["B", 0.6134, 0.0447, 0.8573], ["B", 0.3484, 0.8479, 0.3918], ["O", 0.0559, 0.3357, 0.9861], ["B", 0.4413, 0.9813, 0.5297], ["B", 0.2923, 0.1541, 0.3331], ["O", 0.7199, 0.7487, 0.0349], ["Al", 0.5076, 0.4559, 0.4643], ["O", 0.7931, 0.0986, 0.2505], ["O", 0.6658, 0.8864, 0.16], ["B", 0.9112, 0.962, 0.1131], ["O", 0.7061, 0.426, 0.1405], ["O", 0.3938, 0.7478, 0.4145], ["B", 0.2554, 0.8333, 0.2104], ["O", 0.8546, 0.4296, 0.3182], ["B", 0.6652, 0.7045, 0.6991], ["Al", 0.0469, 0.297, 0.8397], ["O", 0.512, 0.9105, 0.5782], ["O", 0.686, 0.581, 0.9256], ["O", 0.102, 0.1732, 0.9072], ["O", 0.6312, 0.0972, 0.956], ["B", 0.7562, 0.66, 0.9652], ["B", 0.5994, 0.2065, 0.9766], ["O", 0.5691, 0.4431, 0.7793], ["O", 0.3722, 0.946, 0.4479], ["O", 0.4108, 0.7709, 0.6688], ["O", 0.9206, 0.8779, 0.6487], ["O", 0.1265, 0.1899, 0.0997], ["O", 0.9687, 0.1142, 0.5093], ["O", 0.5305, 0.75, 0.1002], ["Al", 0.1117, 0.8759, 0.0342], ["B", 0.6775, 0.1167, 0.2868], ["O", 0.8647, 0.669, 0.9371], ["O", 0.5136, 0.3119, 0.4954], ["O", 0.3885, 0.4408, 0.7009], ["O", 0.5604, 0.1008, 0.7771], ["O", 0.6224, 0.2581, 0.0708], ["O", 0.8022, 0.4118, 0.7886], ["B", 0.638, 0.7905, 0.0967], ["O", 0.5448, 0.2597, 0.896], ["B", 0.1365, 0.476, 0.74], ["B", 0.451, 0.8028, 0.1632], ["B", 0.778, 0.138, 0.6574], ["O", 0.2514, 0.6893, 0.5856], ["B", 0.9965, 0.2259, 0.5161], ["O", 0.2237, 0.1576, 0.4234], ["O", 0.1083, 0.5623, 0.8034], ["Al", 0.1092, 0.6132, 0.5529], ["O", 0.8511, 0.999, 0.3994], ["O", 0.8582, 0.254, 0.1486], ["O", 0.8087, 0.5018, 0.5443], ["O", 0.1818, 0.605, 0.4192], ["O", 0.9275, 0.263, 0.7754], ["O", 0.9957, 0.7653, 0.7791], ["O", 0.5076, 0.406, 0.1353], ["B", 0.6156, 0.368, 0.1155], ["O", 0.1388, 0.4425, 0.3067], ["B", 0.0478, 0.437, 0.07], ["B", 0.8475, 0.1491, 0.153], ["B", 0.9752, 0.7844, 0.67], ["B", 0.2065, 0.2274, 0.5086], ["O", 0.6445, 0.2181, 0.3111], ["O", 0.7035, 0.5947, 0.6844], ["O", 0.1426, 0.3699, 0.7684], ["Al", 0.9356, 0.7901, 0.9174], ["B", 0.3006, 0.7408, 0.677], ["O", 0.5037, 0.4099, 0.325], ["Al", 0.4372, 0.2267, 0.5802], ["O", 0.2361, 0.1256, 0.2391], ["O", 0.243, 0.7555, 0.768], ["Al", 0.8413, 0.3985, 0.1851], ["O", 0.9051, 0.9381, 0.2206], ["O", 0.1677, 0.4955, 0.6291], ["O", 0.0244, 0.0143, 0.8176], ["Al", 0.3179, 0.6412, 0.4626], ["B", 0.4811, 0.396, 0.7379], ["O", 0.1059, 0.2526, 0.5496], ["B", 0.1126, 0.5143, 0.3846], ["O", 0.0263, 0.5132, 0.4597], ["O", 0.7036, 0.7587, 0.7892], ["B", 0.4557, 0.4451, 0.2259], ["O", 0.6117, 0.5314, 0.5218], ["O", 0.925, 0.3039, 0.4941], ["B", 0.7211, 0.8638, 0.8314], ["O", 0.1486, 0.994, 0.9664], ["B", 0.5888, 0.9321, 0.2296], ["O", 0.9467, 0.4566, 0.1058], ["O", 0.0157, 0.7085, 0.5975], ["O", 0.8299, 0.8916, 0.8608], ["B", 0.0986, 0.2327, 0.0083], ["O", 0.4009, 0.1828, 0.3364], ["O", 0.8852, 0.0666, 0.0828], ["B", 0.2148, 0.2087, 0.172], ["Al", 0.1228, 0.7037, 0.8239], ["O", 0.4837, 0.8883, 0.236], ["O", 0.0873, 0.7598, 0.9502], ["O", 0.3614, 0.5044, 0.2315], ["B", 0.505, 0.8113, 0.6228], ["O", 0.7546, 0.2475, 0.6834], ["O", 0.4419, 0.0895, 0.5623], ["O", 0.3418, 0.779, 0.1526], ["O", 0.8012, 0.0678, 0.734], ["O", 0.6128, 0.0247, 0.2935], ["B", 0.8533, 0.005, 0.294]]}, "run_times": ["r²SCAN and HSE06 on the channel's crystal in our DFT code (8 atoms): 26 s on 16 vCPUs (Intel Xeon).", "melt, quench and vibrations of the glass with PET-MAD, 6 runs (125 atoms): 2,327 to 3,425 s each on 4 vCPUs (AMD EPYC).", "r²SCAN relaxation of the glass in our DFT code, 6 runs (125 atoms): 206 to 721 s each on 16 vCPUs (AMD EPYC, Intel Xeon).", "levels of the glass in our DFT code, once with HSE06 and twice with dielectric-dependent PBE0, 6 runs (125 atoms): 221 to 334 s each on 16 vCPUs (AMD EPYC).", "melt and quench of the insulator on the channel with PET-MAD, 10 runs (244 atoms): 514 to 1,695 s each on 16 vCPUs (AMD EPYC, Intel Xeon).", "r²SCAN relaxation of the stack in our DFT code, 10 runs (244 atoms): 116 to 311 s each on 16 vCPUs (AMD EPYC, Intel Xeon)."]}